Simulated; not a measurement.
{"title": "The residual resistivity of IrSi (MnP type) with Ir on sites of Si, 3.0 for each 100 of all its sites, which is 6% of its Si sites", "composition, at.%": {"Si": 47.0, "Ir": 53.0}, "the perfect crystal": "IrSi (MnP type), Pnma (62)", "series": ["The residual resistivity of IrSi (MnP type) with Ir on sites of Si", "The residual resistivity of IrSi (MnP type) with defects, about 3 for each 100 of all the crystal's sites", "The residual resistivity of silicides with the other element on sites of Si, about 3 for each 100 of all the crystal's sites"], "method": "The Kubo–Greenwood formula, summed by our own script on the levels and velocities of plane-wave PAW DFT in VASP 6.6.1, in r²SCAN, PBEsol and LDA, all on structures that PBEsol relaxed at 400 eV on 2×2×2 k-points. Each method has one self-consistent run on each cell, on 8 other inequivalent k-points, at 400 eV, with a Gaussian smearing of 0.1 eV and the PBE PAW datasets Si and Ir. The runs have no spin, and no moments were tried. A periodic cell conducts perfectly by itself, so each one's conductivity, as a mean over directions, was summed with an added scattering rate η of 0.1 to 0.5 eV (a Lorentzian's half width), and fitted to 1/(ρ + aη) + cη. The result is the cells' mean ρ, and the extrapolation is our own. The atoms are at rest, so it leaves out phonons, as well as grain boundaries, surfaces, spin–orbit coupling and localisation beyond the cell.", "structures found by": "Three supercells of different shapes each had 100 Si and 100 Ir sites. In each, 6 random Si atoms were replaced by Ir. Each cell was shaken and relaxed on the learned potential PET-MAD, and PBEsol then relaxed its atoms and its cell. The disorder is frozen in, and wasn't annealed. We didn't calculate whether the crystal would hold so much, or would hold it in this form, so a real film may instead have other defects, clusters or a second phase.", "our tests": "We compared about 680 of our results with about 3 defects for each 100 sites, in PBEsol, with the dilute limit by another method and program, which they needn't match exactly. In hosts with ample carriers, about 530 defects with no spin gave a median of 0.99 times that limit, with four fifths between 0.78 and 1.22 times, and all between 0.3 and 2.5. Another 70 weak scatterers, whose limit is under 5 µΩ·cm, gave 0.8 to 2.3 times, and 34 that were run with spin 0.2 to 1.9. In semimetals and other hosts with few carriers, 46 gave 0.1 to 3.3 times. That leaves out the cases that we call unresolved and ten whose guests lay in another place, and no larger amount was compared. The functionals share these errors, so their spread is no bound on them.", "lab check": "This method narrowly passed its lab check on crystals. r²SCAN (or PBEsol, for three with moments) was off by a factor of 1.32 on average, where our limit for passing is 1.35, against the measured residual resistivities of 21 crystals with 2 to 26% of vacancies or solutes. It gave 0.6 to 1.3 times the measured value, but 3.5 times for one nitride whose perfect crystal is unstable. It put in the right order all ten pairs that differ only in amount, and whose measured values differ by over 20%. None had interstitials or exchanged atoms, and none was of NiAl, TiN, Ru, Mo, Rh or Ir.", "doubts": ["Some of these results are doubtful; see the notes after them."], "results": {"r²SCAN": {"the residual resistivity, in µΩ·cm": 172, "the same from each cell alone, µΩ·cm": [138, 180, 198], "the same from η of 0.2 to 0.6 eV, µΩ·cm": 176, "the same for the perfect crystal, which should give zero, µΩ·cm": 1.8, "states at the Fermi level, per eV and atom": 0.35, "the perfect crystal's states there": 0.33}, "PBEsol": {"the residual resistivity, in µΩ·cm": 165, "the same from each cell alone, µΩ·cm": [134, 174, 188], "the same from η of 0.2 to 0.6 eV, µΩ·cm": 169, "the same for the perfect crystal, which should give zero, µΩ·cm": 2.3, "states at the Fermi level, per eV and atom": 0.39, "the perfect crystal's states there": 0.36}, "LDA": {"the residual resistivity, in µΩ·cm": 165, "the same from each cell alone, µΩ·cm": [133, 174, 187], "the same from η of 0.2 to 0.6 eV, µΩ·cm": 168, "the same for the perfect crystal, which should give zero, µΩ·cm": 2.3, "states at the Fermi level, per eV and atom": 0.39, "the perfect crystal's states there": 0.36}}, "the methods' range, as % of their mean": 4, "the resistivity over the number of defects for each 100 of all the sites, µΩ·cm": {"r²SCAN": 57, "PBEsol": 55, "LDA": 55}, "each element's rough share of the states at the Fermi level within the atoms' spheres, in r²SCAN, %": {"Si": 9, "Ir": 91}, "the relaxed cells, in PBEsol": {"density, g/cm³": 13.4, "the perfect crystal's density, g/cm³": 13.0, "swelling over the perfect crystal with as many sites, % by volume (unsure by 0.5 points or more)": 1.4, "the largest principal strain of any cell against the perfect crystal, at equal volumes, % (unsure by up to 2 points)": 4.8, "rms move of the atoms from their sites, Å": 0.14, "shortest and typical distance from an atom of the first element to the nearest of the second, Å": {"Si–Si": [2.61, 2.71], "Si–Ir": [2.33, 2.39], "Ir–Ir": [2.46, 2.78]}}, "the first cell": {"vectors, Å": [[-5.489, -3.387, 12.333], [-5.478, 13.478, -0.014], [-10.976, -6.741, -6.157]], "atoms, Å": [["Si", -9.97, -2.51, -2.64], ["Si", -11.95, -4.26, 8.82], ["Si", -7.33, -2.48, -0.38], ["Si", -14.75, -4.25, 6.58], ["Si", -10.01, 0.83, -2.65], ["Si", -11.99, -0.9, 8.81], ["Si", -7.26, 0.86, -0.43], ["Si", -14.68, -0.97, 6.62], ["Si", -11.98, 2.61, 2.81], ["Si", -12.8, 0.85, 5.64], ["Si", -14.74, 2.6, 0.33], ["Si", -9.99, 4.2, -2.78], ["Si", -11.95, 2.45, 8.8], ["Si", -7.23, 4.13, -0.35], ["Si", -14.72, 2.58, 6.71], ["Si", -15.43, 4.26, 3.43], ["Si", -11.91, 5.86, 2.65], ["Si", -12.65, 4.27, 5.88], ["Si", -14.63, 5.87, 0.37], ["Si", -11.91, 6.01, 8.8], ["Si", -7.3, 7.6, -0.58], ["Si", -14.61, 5.95, 6.56], ["Si", -9.93, -5.94, 3.52], ["Si", -11.96, 9.28, 2.58], ["Si", -12.7, 7.61, 5.64], ["Si", -9.26, -4.25, 0.47], ["Si", -9.97, -5.86, 9.61], ["Si", -11.97, 9.28, 8.83], ["Si", -7.25, 11.05, -0.36], ["Si", -9.22, -4.21, 6.59], ["Si", -10.07, -2.6, 3.49], ["Si", -6.56, -0.81, 2.67], ["Si", -7.24, -2.54, 5.76], ["Si", -9.26, -0.78, 0.47], ["Si", -9.99, -2.55, 9.7], ["Si", -6.46, -0.89, 8.85], ["Si", -1.73, 0.83, -0.42], ["Si", -9.26, -0.91, 6.56], ["Si", -10.01, 0.88, 3.59], ["Si", -6.46, 2.47, 2.74], ["Si", -7.28, 0.78, 5.72], ["Si", -9.2, 2.55, 0.37], ["Si", -9.98, 0.72, 9.57], ["Si", -6.53, 2.44, 8.79], ["Si", -7.21, 0.77, 11.97], ["Si", -9.17, 2.49, 6.66], ["Si", -9.93, 4.2, 3.52], ["Si", -6.46, 5.88, 2.59], ["Si", -7.21, 4.22, 5.72], ["Si", -9.19, 5.83, 0.49], ["Si", -17.4, -0.81, 2.6], ["Si", -18.32, -2.59, 5.62], ["Si", -9.16, 5.94, 6.61], ["Si", -9.96, 7.57, 3.51], ["Si", -6.49, 9.27, 2.56], ["Si", -7.23, 7.62, 5.68], ["Si", -9.22, 9.31, 0.47], ["Si", -9.91, 7.68, 9.56], ["Si", -17.4, 2.56, 2.7], ["Si", -18.11, 0.86, 5.68], ["Si", -9.21, 9.31, 6.51], ["Si", -4.54, -2.5, 3.47], ["Si", -17.43, 5.89, -3.48], ["Si", -18.2, 4.2, -0.44], ["Si", -3.76, -0.81, 0.4], ["Si", -4.5, -2.56, 9.69], ["Si", -17.47, 5.84, 2.72], ["Si", -18.25, 4.24, 5.78], ["Si", -3.77, -0.92, 6.56], ["Si", -4.49, 0.79, 3.49], ["Si", -11.94, -4.25, -3.52], ["Si", -12.7, -5.97, -0.43], ["Si", -3.72, 2.5, 0.44], ["Si", -15.48, -5.95, 3.52], ["Si", -12.76, -5.94, 5.76], ["Si", -14.68, -4.33, 0.46], ["Si", -4.5, 4.18, 3.6], ["Si", -12.01, -0.81, -3.49], ["Si", -12.81, -2.52, -0.57], ["Si", -3.76, 5.81, 0.48], ["Si", -15.5, -2.64, 3.43], ["Si", -12.71, -2.62, 5.81], ["Si", -14.7, -0.79, 0.48], ["Si", -15.5, 0.85, -2.77], ["Si", -11.97, 2.48, -3.52], ["Si", -12.67, 0.89, -0.44], ["Si", -14.73, 2.55, -5.8], ["Si", -15.45, 4.17, -2.7], ["Si", -12.77, 4.13, -0.44], ["Si", -20.11, 2.49, 6.64], ["Si", -9.99, -5.89, -2.61], ["Si", -11.97, 9.32, -3.42], ["Si", -12.64, 7.58, -0.47], ["Si", -14.74, -7.58, 6.66], ["Ir", -10.95, -5.99, 7.41], ["Ir", -11.02, -0.86, -1.22], ["Ir", -13.71, -5.87, 8.02], ["Ir", -8.27, -0.81, -1.8], ["Ir", -10.96, -2.55, 7.42], ["Ir", -11.0, 2.6, -1.31], ["Ir", -13.71, -2.64, 8.02], ["Ir", -8.26, 2.56, -1.86], ["Ir", -15.48, 0.86, 3.63], ["Ir", -10.96, 1.15, 1.24], ["Ir", -16.46, 2.8, 5.03], ["Ir", -13.69, 1.03, 1.78], ["Ir", -13.75, 2.72, 4.44], ["Ir", -10.98, 0.75, 7.36], ["Ir", -10.99, 5.62, -1.1], ["Ir", -13.71, 0.8, 7.92], ["Ir", -8.26, 5.75, -1.82], ["Ir", -10.93, 4.12, 1.3], ["Ir", -16.45, 5.84, 4.89], ["Ir", -13.68, 4.18, 1.79], ["Ir", -13.68, 5.8, 4.33], ["Ir", -10.09, 7.55, -2.52], ["Ir", -10.91, 4.23, 7.53], ["Ir", -11.0, 9.52, -1.17], ["Ir", -13.65, 4.28, 8.09], ["Ir", -8.26, 9.45, -1.83], ["Ir", -10.94, 7.53, 1.22], ["Ir", -11.02, -4.32, 5.0], ["Ir", -13.67, 7.53, 1.82], ["Ir", -8.27, -4.15, 4.32], ["Ir", -10.92, 7.69, 7.34], ["Ir", -5.53, -0.89, -1.27], ["Ir", -13.67, 7.62, 7.94], ["Ir", -8.25, -4.23, 10.5], ["Ir", -5.5, -2.42, 1.27], ["Ir", -11.05, -0.89, 4.91], ["Ir", -8.28, -2.52, 1.83], ["Ir", -8.31, -0.93, 4.33], ["Ir", -5.47, -2.57, 7.42], ["Ir", -5.51, 2.55, -1.25], ["Ir", -8.22, -2.53, 8.02], ["Ir", -8.24, -0.85, 10.52], ["Ir", -5.48, 0.83, 1.23], ["Ir", -10.99, 2.64, 5.03], ["Ir", -8.24, 0.92, 1.87], ["Ir", -8.24, 2.53, 4.4], ["Ir", -5.47, 0.77, 7.43], ["Ir", -5.52, 5.57, -1.22], ["Ir", -8.22, 0.71, 7.96], ["Ir", -8.28, 2.3, 10.51], ["Ir", -5.44, 4.1, 1.32], ["Ir", -10.94, 5.84, 4.95], ["Ir", -8.17, 4.12, 1.86], ["Ir", -8.21, 5.89, 4.32], ["Ir", -10.07, 4.18, 9.89], ["Ir", -16.47, -2.61, 1.24], ["Ir", -11.01, 6.21, 11.07], ["Ir", -8.23, 4.22, 8.05], ["Ir", -19.24, -0.7, 4.28], ["Ir", -5.5, 7.59, 1.08], ["Ir", -10.99, 9.3, 4.84], ["Ir", -8.22, 7.58, 1.77], ["Ir", -8.25, 9.31, 4.27], ["Ir", -16.4, 0.93, 1.24], ["Ir", -10.96, 9.21, 11.08], ["Ir", -8.16, 7.69, 7.93], ["Ir", -19.17, 2.51, 4.36], ["Ir", -5.43, 11.0, 1.25], ["Ir", -5.55, -0.85, 4.92], ["Ir", -8.21, 11.02, 1.82], ["Ir", -2.77, -0.88, 4.33], ["Ir", -16.43, 4.25, 1.22], ["Ir", -16.47, -7.62, 4.96], ["Ir", -19.18, 4.2, 1.84], ["Ir", -13.75, -7.61, 4.39], ["Ir", -10.92, -5.97, -4.89], ["Ir", -5.49, 2.42, 4.95], ["Ir", -2.71, 0.81, 1.83], ["Ir", -13.72, -4.33, -1.81], ["Ir", -11.83, -4.27, 2.6], ["Ir", -10.93, -6.16, 1.2], ["Ir", -16.49, -4.24, 4.89], ["Ir", -13.68, -6.08, 1.83], ["Ir", -13.73, -4.2, 4.32], ["Ir", -10.96, -2.48, -4.87], ["Ir", -5.48, 5.99, 4.9], ["Ir", -13.68, -2.58, -4.25], ["Ir", -13.76, -0.71, -1.83], ["Ir", -11.96, -0.76, 2.6], ["Ir", -10.98, -2.48, 1.1], ["Ir", -16.51, -1.09, 4.91], ["Ir", -13.71, -2.56, 1.74], ["Ir", -13.78, -1.05, 4.4], ["Ir", -16.48, -2.57, 7.41], ["Ir", -16.5, 2.49, -1.32], ["Ir", -13.75, 0.87, -4.44], ["Ir", -13.76, 2.46, -1.89], ["Ir", -11.75, 5.93, -3.56], ["Ir", -16.39, 0.63, 7.27], ["Ir", -16.43, 5.84, -1.29], ["Ir", -13.64, 4.09, -4.37], ["Ir", -13.68, 5.9, -1.85], ["Ir", -16.37, 4.48, 7.36], ["Ir", -11.0, -4.16, -1.23], ["Ir", -13.64, 7.64, -4.31], ["Ir", -8.26, -4.21, -1.78]]}, "notes_on_the_results": {"doubts": ["In our other runs, in r²SCAN and PBEsol, this crystal distorted throughout a point defect's cell, so part of the value may come from the host's own distortion.", "A cell changed its shape by 5%, which a film's surroundings might not allow."]}, "run_times": ["relaxations with the learned potential PET-MAD, and not DFT, 4 runs (200 atoms): 30 to 53 s each on 4 vCPUs (Intel Xeon).", "PBEsol relaxation, in VASP, 6 runs (200 atoms): 1,412 to 7,956 s each on 32 vCPUs (AMD EPYC, Intel Xeon).", "r²SCAN single point with optical matrix elements, in VASP, 6 runs (200 atoms): 1,287 to 4,922 s each on 32 vCPUs (AMD EPYC, Intel Xeon).", "PBEsol single point with optical matrix elements, in VASP, 6 runs (200 atoms): 1,130 to 3,736 s each on 32 vCPUs (AMD EPYC, Intel Xeon).", "LDA single point with optical matrix elements, in VASP, 6 runs (200 atoms): 1,239 to 3,197 s each on 32 vCPUs (AMD EPYC, Intel Xeon)."]}